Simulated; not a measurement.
{"formula": "Ca2B6O11", "space_group": "P2_1/c", "property": "point defect", "of": {"defect": "B vacancy", "site": ["B", "4e", 0.196, 0.237, 0.3073]}, "method": {"name": "HSE06 supercell at one k-point, with the atoms held where r²SCAN left them after a search in PBEsol, and corrected for its size", "program": "VASP 6.6.1, with our DFT code for the band gap and the permittivities, and pydefect 0.10.1 for the correction"}, "notes": ["Only the nearest neighbours are listed, so longer bonds may be left out.", "The remaining notes are on the crystal's structure and ground state.", "The gap in r²SCAN is typically 20 to 30% too narrow, by our tests."], "caution": "Some of these results are doubtful; see the notes after them.", "structure": {"cell": {"a": 8.568, "b": 10.724, "c": 8.631, "beta": 111.31}, "sites": [["Ca", "4e", 0.0251, 0.0085, 0.2814], ["Ca", "4e", 0.4157, 0.1615, 0.6406], ["B", "4e", 0.0092, 0.2495, 0.9881], ["B", "4e", 0.196, 0.237, 0.3073], ["B", "4e", 0.24, 0.6157, 0.6212], ["B", "4e", 0.2852, 0.6554, 0.1006], ["B", "4e", 0.287, 0.0635, 0.9599], ["B", "4e", 0.4163, 0.08, 0.267], ["O", "4e", 0.0709, 0.1988, 0.1543], ["O", "4e", 0.0803, 0.6527, 0.6261], ["O", "4e", 0.1142, 0.6351, 0.0287], ["O", "4e", 0.1437, 0.195, 0.4448], ["O", "4e", 0.2199, 0.5506, 0.463], ["O", "4e", 0.2239, 0.1241, 0.8075], ["O", "4e", 0.326, 0.5352, 0.7647], ["O", "4e", 0.3458, 0.7264, 0.6376], ["O", "4e", 0.362, 0.1803, 0.3462], ["O", "4e", 0.3983, 0.5582, 0.1378], ["O", "4e", 0.3997, 0.1189, 0.0959]], "relaxed_in": "r²SCAN", "starting_structure": "a calculated one from the Materials Project"}, "values": {"host_band_gap_eV": 7.52, "stable_charges": [3, 1, 0, -1, -3], "further_charges_may_be_stable": true, "transition_levels": [{"charges": "+3/+1", "above_valence_band_eV": 0.24, "below_conduction_band_eV": 7.28}, {"charges": "+1/0", "above_valence_band_eV": null, "below_conduction_band_eV": null}, {"charges": "0/-1", "above_valence_band_eV": null, "below_conduction_band_eV": null}, {"charges": "-1/-3", "above_valence_band_eV": 3.02, "below_conduction_band_eV": 4.5}]}, "ground_state": {"method": "r²SCAN", "program": "our DFT code", "energy_above_hull_meV_per_atom": 0, "magnetic_order": "none"}, "notes_on_the_results": {"notes": ["Charges from +3 to −3 were calculated, in a supercell of 76 atoms whose images lie 8.6 Å apart. There, at one mean-value k-point, away from Γ, VASP relaxed 58 defect structures with PBEsol, and then, with r²SCAN, the best at each charge that the defect held. A relaxation stops, often at its first step in the second functional, once it is predicted to gain under 4 meV more in the first or 8 meV in the second, and that gain is counted. One that runs out of steps may have up to 50 meV left. The size correction (after Kumagai and Oba) uses a static permittivity of 6.6 to 7.3 by axis. Of three sites it is on the one that is lowest at a charge of −3, by 0.27 and 1.21 eV in PBEsol. Its other charges were started only there, and on another site its levels may differ. Of the six sites that B has, only three were calculated.", "VASP then ran HSE06 on seven of the defect's structures and on the perfect cell, with the atoms held. Those are the states that were stable in r²SCAN or might become so, and the hybrid hasn't tested any other charge. The valence-band top is the perfect cell's highest level, moved by r²SCAN's step from its k-point to the true top, and the gap of 7.5 eV is HSE06's by our DFT code.", "A hybrid can put a charge's structures and spins in another order than r²SCAN does, and tends to favour bonds between anions. So any other one that r²SCAN had relaxed was to be repeated too, if by r²SCAN's differences of energy it would come within 0.2 eV of being stable in HSE06, or within 0.8 eV where it has more such bonds than r²SCAN's choice. That added one run, at a charge of −1, but that changes none of the stable states.", "As the Fermi level rises through the gap, the defect's charge seems to go from +3 to +1, then 0, then −1, then −3. (+3/+1) lies 0.24 eV above the valence-band top and 7.28 eV below the conduction-band bottom. It takes more than one electron at once, but there the charge +2 lies 0.04 eV higher, so near that a negative U isn't shown. (−1/−3) lies 3.02 eV above the valence-band top and 4.50 eV below the conduction-band bottom. It takes more than one electron at once, but there the charge −2 lies 0.06 eV higher, so near that a negative U isn't shown.", "At a charge of −3, its 4 nearest O (at first 1.43 to 1.51 Å away) move by up to 0.6 Å outwards. At a charge of −1, its 4 nearest O (at first 1.43 to 1.51 Å away) move by up to 0.5 Å outwards and 0.3 Å inwards, and two O have formed a bond of 1.51 Å. At a charge of 0, with one unpaired electron and 90% of the atoms' spin on two O, its 4 nearest O (at first 1.43 to 1.51 Å away) move by up to 0.5 Å outwards and 0.5 Å inwards, and two O have formed a bond of 1.41 Å. At a charge of +1, one O atom nearby moves 1.2 Å, into the empty site, and then has 2 O at 1.46 Å. At a charge of +3, one O atom nearby moves 1.0 Å towards the site, and then has 2 O at 1.38 to 1.46 Å, while one other O atom moves 1.0 Å towards the site, and 4 atoms have between them formed 3 O–O bonds of 1.38 to 1.47 Å.", "At a charge of +2, HSE06 leaves a force of 1.1 eV/Å, net of any in the perfect cell, on an atom of a localised state that misses being stable by 0.04 eV, so that state might gain up to some tenths of an eV by relaxing.", "At a charge of −1 or above, the vacancy's holes can bond the anions around it in many ways. So further starting structures brought those anions together, or moved one towards the empty site. The most promising new structures, if any, were also relaxed in r²SCAN, and count where it finds them clearly lower. A still lower one isn't ruled out. That near the valence-band top, and at so high a charge, (+3/+1) may not lie in the gap at all, given the error of the correction for the cell's size.", "The study in r²SCAN has these doubts, which the hybrid hasn't tested. A separate search, for the crystal's neutral vacancies, which our DFT code relaxed from a learned potential's guesses, found this defect lower, with a formation energy at the valence-band top of 4.23 eV at a charge of 0, though perhaps on another site. So a stable charge or a level may be missing or wrong here.", "The charge 0 is stable by only 0.04 eV, which is within this method's error, so it may not be stable at all. In the study in r²SCAN, the last hole at a charge of +3 is bound hardly more deeply, if at all, than one that traps itself in the perfect crystal, which gains 0.97 eV with its self-interaction avoided. So it may belong or pass to the host, and that charge may not be stable. HSE06 often makes so wide a gap too narrow, by a few tenths of an eV or, in the widest, by over 2 eV, so levels may lie further from one edge or both than is given, and one just inside the true gap may be missed.", "At some charges this defect may have a lower structure than the one that is described here, on this site or another. So the values that this is likeliest to change aren't given, and the others are for the structures that were found."], "on_the_method": {"known_error": "This sort of defect wasn't checked systematically, but donors' levels deeper than 0.1 eV were 0.3 eV from measured ones on average, and anion vacancies' 0.5 eV."}}, "run_times": {"this_property": ["Our DFT code, r²SCAN single point (76 atoms, 16 k-points): 23 s on 16 vCPUs (Intel Xeon).", "Our DFT code, HSE06 single point (76 atoms, 8 k-points): 2.4 min on 32 vCPUs (Intel Xeon).", "Our DFT code, r²SCAN single point with band energies (76 atoms, 36 k-points, bands at 4 k-points): 23 s on 16 vCPUs (Intel Xeon).", "Our DFT code, r²SCAN DFPT Γ-point phonons, permittivity and Born charges with their ground state (76 atoms, 16 k-points, further k-points of its own for the field's response): 12 min on 16 vCPUs (Intel Xeon).", "pydefect, finite-size charge corrections, 71 runs: 2 to 4 s each on 4 vCPUs, summing to 3.0 min.", "Its runs, timed or not, include those on the perfect crystal, and the semilocal search for the defect's structures."]}}